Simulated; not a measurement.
{"formula": "TiAl3", "space_group": "I4/mmm", "property": "dilute substitutional solute", "of": {"solute": "Mn"}, "method": {"name": "r²SCAN supercell, relaxed in a fixed cell and corrected for its strain", "program": "dft", "known_error": "In pure non-magnetic metals, plain r²SCAN missed 22 measured heats of solution by 0.13 eV on average and up to 0.5, 32 changes of volume by 0.6 Å³ and up to 3.8, with transition metals' the worst, and 18 bindings with a vacancy by 0.07 eV and up to 0.2, and all three heats at saturation were 0.3 to 0.7 eV too high; no compound was checked."}, "notes": ["One atom of Mn took the place of one of Ti or Al in a supercell of 80 atoms that repeats every 8.6 Å, and the atoms were relaxed in the fixed cell. Each of seven unlike sites was calculated.", "An element's sites are numbered in the order in which the structure lists them."], "structure": {"cell": {"a": 3.853, "c": 33.607}, "sites": [["Ti", "4e", 0, 0, 0.0583], ["Ti", "4e", 0, 0, 0.3135], ["Al", "4c", 0, 0.5, 0], ["Al", "4d", 0, 0.5, 0.25], ["Al", "4e", 0, 0, 0.1873], ["Al", "4e", 0, 0, 0.4377], ["Al", "8g", 0, 0.5, 0.1236]], "relaxed_in": "r²SCAN", "starting_structure": "a calculated one from the Materials Cloud three-dimensional crystals database, as copied in the data set Massive Atomic Diversity"}, "values": {"replaces": "Ti", "site": ["Ti", "4e", 0, 0, 0.3135], "heat_of_solution_from_its_element_eV": -0.58, "chemical_potential_of_the_replaced_atom_for_that_heat_from_its_element_eV": -1.75, "replaces_at_saturation": "Al", "site_at_saturation": ["Al", "4e", 0, 0, 0.4377], "heat_of_solution_at_saturation_eV": 0.44, "change_of_volume_Å3_per_solute_atom": -3.3, "solute_moment_μB": 3.2}, "ground_state": {"method": "r²SCAN", "program": "dft", "energy_above_hull_meV_per_atom": 0, "magnetic_order": "none"}, "notes_on_the_results": {"notes": ["Its heat of solution on Ti2 is −0.58 eV, counted from antiferromagnetic δ-Mn (space group Im-3m, lower in r²SCAN than its usual form), so dissolving it gives off heat. That is for the growth of the host that favours the solute most, with a chemical potential, counted from the element at 0 K, of −1.75 eV for Ti, in equilibrium with elemental Al. The heat would be −0.52 eV on Ti1, 0.10 eV on Al4, 0.20 eV on Al1, 0.24 eV on Al5, 0.37 eV on Al2 and 0.54 eV on Al3, in the growth that favours each. So those differences needn't be site preferences. The Mn prefers the site of Ti2 to that of Al4 by 1.02 eV where the host is grown poorest in Ti, and the site of Al4 to that of Ti2 by 0.35 eV where it is poorest in Al. At saturation the heat on Al4 is 0.44 eV, with chemical potentials, counted from the elements at 0 K, of −0.34 eV for Mn and −0.34 eV for Al, in equilibrium with solid TiAl₂ from the Materials Project and solid TiMn₂Al₅ from OQMD. That heat depends on how stable solid TiMn₂Al₅ really is, for which only a predicted structure was used. The higher the heat at saturation, the less dissolves.", "With the Mn on Ti2, relaxing moves the nearest atoms: 12 Al by 0.01 Å inwards on average. The Mn stays on the site, and as nearest neighbours has 12 Al at 2.68 to 2.88 Å. By the cell's stress and the host's bulk modulus, each atom of Mn would shrink the crystal by 3.3 Å³, or 21% of a mean atom's volume. The Mn has a moment of 3.17 μB. A real solute's may fluctuate or be screened, which this calculation can't show, and its size and heat depend on it. The cell has a net moment of 2.85 μB, along the solute's.", "On Ti1 the Mn would change the volume by −2.6 Å³, has a moment of 3.24 μB, and has 12 Al at 2.69 to 2.86 Å. On Al4 it would change the volume by −0.4 Å³, has a moment of 3.46 μB, and has 8 Al at 2.75 to 2.82 Å and 4 Ti at 2.78 Å. On Al1 it would change the volume by −0.4 Å³, has a moment of 3.33 μB, and has 8 Al at 2.66 to 2.78 Å and 4 Ti at 2.79 Å. On Al5 it would change the volume by +0.1 Å³, has a moment of 3.64 μB, and has 8 Al at 2.70 to 2.83 Å and 4 Ti at 2.88 to 2.92 Å.", "No site between the atoms was calculated. Each cell was relaxed again after the Mn had been pushed 0.3 Å off its place, so that no symmetry could hold it. That gained no more than 0.02 eV. A lower form may still have been missed. Zero-point motion and the entropy of vibrations are left out."]}, "run_times": {"this_property": ["Choice of a supercell: 3 s on 16 vCPUs (AMD EPYC).", "r²SCAN single point, 12 runs: from 40 s (16 atoms, 700 k-points) to 8.2 min (80 atoms, 140 k-points, spin-polarised) on 16 vCPUs (AMD EPYC), summing to 27 min.", "r²SCAN single point, 5 runs (80 atoms, 140 k-points, spin-polarised): 5.9 to 7.1 min each on 32 vCPUs (AMD EPYC), summing to 31 min.", "r²SCAN relaxation in a fixed cell, 28 runs (80 atoms, 18 k-points): from 37 s (4 steps) to 3.9 min (spin-polarised, 5 steps) on 16 vCPUs (AMD EPYC), summing to 53 min.", "Together these used 38 vCPU-hours.", "Its runs, timed or not, include those on the perfect crystal, but not any shared ones behind its elements' energies and its competing phases."]}}